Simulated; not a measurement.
{"formula": "Ni(NO3)2·2H2O", "space_group": "P2_1/c", "property": "magnetic ordering temperature, exchange couplings and magnons", "method": {"name": "r²SCAN+U+rVV10 (U = 2.4 eV on Ni) fit to collinear orders' energies, with a classical Monte Carlo", "program": "The DFT code and UppASD 6.0.2", "known_error": "On oxides and fluorides with a U it was mostly too low, and came within a quarter of the measured ordering temperature for 7 of 9 in our first test but only 1 of 11 in a second, where it gave 0.1 to 2 times the measured one, and it was far too high for a ferromagnetic iodide."}, "notes": ["These values belong to the calculated collinear order, which may well not be the real one, and another order would have others.", "The couplings are from the energies of collinear orders, with the relaxed crystal held. 17 runs were made, in cells of up to 60 atoms. The k-meshes have 16 to 36 points.", "The model leaves out anisotropy, which can hold a collinear order against a small gain.", "The Curie–Weiss temperature is much rougher than an ordering temperature, and can have the wrong sign where couplings compete.", "A coupling's neighbours are the number of such pairs that an atom of its first site has, on average.", "With the same couplings, quantum spins S would have mean-field and Curie–Weiss temperatures (S + 1)/S times as large as these classical ones.", "With a U the couplings and magnons may still be too strong. Classical spins order too low, which can hide that in the temperature.", "The remaining notes are on the crystal's structure and ground state.", "In our tests on oxides of divalent Mn or Ni, the gap in r²SCAN with a U was mostly too narrow, by up to 1.8 eV.", "r²SCAN+U+rVV10 can choose the wrong magnetic order, or give one to a crystal that really has none."], "caution": "Some of these results are doubtful; see the notes after them.", "structure": {"cell": {"a": 5.606, "b": 5.816, "c": 8.325, "beta": 90.64}, "sites": [["Ni", "2a", 0, 0, 0], ["N", "4e", 0.2499, 0.1533, 0.2984], ["H", "4e", 0.2178, 0.6678, 0.1127], ["H", "4e", 0.4114, 0.7154, 0.512], ["O", "4e", 0.0468, 0.1182, 0.235], ["O", "4e", 0.2429, 0.7571, 0.51], ["O", "4e", 0.2593, 0.2284, 0.9272], ["O", "4e", 0.4323, 0.0774, 0.2406]], "relaxed_in": "r²SCAN+U+rVV10 (U = 2.4 eV on Ni)", "starting_structure": "a calculated one from the Materials Project"}, "values": {"curie_temperature_K": null, "mean_field_temperature_K": null, "curie_weiss_temperature_K": 3.4, "model_keeps_the_order": false, "magnon_bandwidth_meV": null, "mean_spins_with_what_they_induce_μB": {"Ni": 2.0}, "chief_couplings": [{"pair": "Ni–Ni", "distance_Å": 5.08, "neighbours": 4, "J_meV": 0.25}, {"pair": "Ni–Ni", "distance_Å": 5.61, "neighbours": 2, "J_meV": -0.05}, {"pair": "Ni–Ni", "distance_Å": 5.82, "neighbours": 2, "J_meV": -0.01}, {"pair": "Ni–Ni", "distance_Å": 7.53, "neighbours": 4, "J_meV": 0.01}, {"pair": "Ni–Ni", "distance_Å": 8.08, "neighbours": 2, "J_meV": -0.01}, {"pair": "Ni–Ni", "distance_Å": 8.32, "neighbours": 2, "J_meV": -0.01}]}, "measured": ["Measured on Ni(NO3)2(H2O)2 (phase not stated): Curie-Weiss temperature 2.5 K (magnetic susceptibility)."], "ground_state": {"method": "r²SCAN+U+rVV10", "program": "dft", "energy_above_hull_meV_per_atom": 0, "magnetic_order": "ferromagnetic", "kind_of_order_is_decided_in_this_method": false}, "notes_on_the_results": {"notes": ["They are fitted to E = −Σ J e·e over pairs of unit vectors, so a positive J favours parallel spins. There are 6 couplings, out to 8.3 Å, which take in those of longer bonds. The fit has no separate term for 2 bonds within that reach. The fit misses the energies by 0.00 meV per spin, where those energies span 1.1 meV per spin. One of the orders lies 0.08 meV per spin below the calculated order.", "All of one atom's couplings add up to: Ni +0.88 meV.", "Cooled in UppASD, the model ends in another collinear order, 0.09 meV per spin below this order. That gain is 16.0% of the cooled state's energy. In that state the Ni–Ni pairs at 5.61 Å that are parallel in this order have a mean cosine of −1.00, and the Ni–Ni pairs at 7.53 Å that are parallel in this order have a mean cosine of −1.00.", "In a classical Monte Carlo (UppASD) the cooled state orders at 2.6 K, against 4.1 K in mean field. Since that state isn't the collinear order that was calculated, neither of its temperatures is given as a value.", "The remaining notes are on the crystal's structure and ground state.", "The magnetic order is undecided, since the lowest states are too close to rank with confidence.", "The gap depends on the order: in r²SCAN+U+rVV10 and on the same k-points, another state, with opposed spins and no net moment, has a gap that is 0.10 eV wider."]}, "run_times": {"this_property": ["r²SCAN+U+rVV10 single point, 17 runs (spin-polarised): from 10 s (30 atoms, 36 k-points) to 25 s (60 atoms, 16 k-points) on 16 vCPUs (AMD EPYC), summing to 4.5 min.", "UppASD, classical Heisenberg Monte Carlo temperature scan with the model's ground state (2 spins and 16 couplings per cell, supercells of some thousands of spins): 34 s on 16 vCPUs (AMD EPYC).", "Together these used 82 vCPU-minutes."]}}